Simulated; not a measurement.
{"formula": "MnAlF5", "space_group": "Immm", "property": "magnetocrystalline anisotropy and orbital moments", "method": {"name": "r²SCAN with spin–orbit coupling, in the projected form, by second variation", "program": "dft", "known_error": "On insulators with first-row d³ or high-spin d⁵ ions in our tests, it missed the measured anisotropy by up to 0.35 meV per magnetic atom. On eight of those in the DFT code, second variation missed by up to 0.13 meV, which was half of that crystal's measured value, and gave the wrong sign for one with a tiny anisotropy. r²SCAN has no unique form for spins that can tilt. On 60 random magnets with small cells, in the DFT code but with older PAW data and coarser k-meshes, the spin–orbit part in its multicollinear form, which we trust less, differed from the projected form's by a median of 21%, and had the other sign for 6. In the projected form, second variation came within 10% of self-consistent runs for 56 of the 58 of those that had both."}, "notes": ["The anisotropy is for 0 K, and includes the dipolar energy.", "An element's sites are numbered as they come in the structure.", "The remaining notes are on the crystal's structure and ground state.", "In our tests on five chlorides and bromides, the gap in r²SCAN with a U was up to 1.5 eV too narrow. We have tested no fluoride, whose gap may be several eV too narrow.", "r²SCAN+U can choose the wrong magnetic order, or give one to a crystal that really has none."], "caution": "Some of these results are doubtful; see the notes after them.", "values": {"anisotropy_constant_MJ_per_m3": 0.029, "anisotropy_energy_meV_per_magnetic_atom": 0.015, "easy_axis": "c", "hard_axis": "[1 −0.15 0]", "direction_is_clear_of_the_known_error": false}, "structure": {"cell": {"a": 3.593, "b": 6.26, "c": 7.597}, "sites": [["Mn", "2a", 0, 0, 0], ["Al", "2c", 0.5, 0.5, 0], ["F", "2d", 0.5, 0, 0.5], ["F", "4h", 0, 0.2909, 0.5], ["F", "4i", 0, 0, 0.266]], "relaxed_in": "r²SCAN+U (U = 1.7 eV on Mn)", "starting_structure": "a calculated one from the Alexandria database"}, "ground_state": {"method": "r²SCAN+U", "program": "dft", "energy_above_hull_meV_per_atom": 14, "magnetic_order": "antiferromagnetic"}, "notes_on_the_results": {"notes": ["In the calculated order, spins are opposed in all of the Mn–Mn pairs at 3.59 Å. The real crystal's pattern can be another.", "Spin–orbit coupling is added to the collinear state by second variation. In r²SCAN the spin moments within atomic spheres are Mn ±4.17, F3 ±0.03 μB. This calculation leaves out the U, so its moments and gap differ from the ground state's. Without spin–orbit coupling, and on a rough k-mesh, the gap is about 4.0 eV.", "The easiest direction comes out as c. Spins along [0.45 1 0] cost 0.0154 meV per magnetic atom more, and along [1 −0.15 0], the hardest, 0.0680. The barrier between the first two is K = 0.0289 MJ/m³. K is less than semilocal functionals usually miss by in an insulator, so which direction is easier isn't settled. The order has less symmetry than the crystal, and this is for the domain whose spins are reversed by the shortest step along [1 −1 1] and kept by that along [111].", "In meV per magnetic atom, the energy along [0.45 1 0] less that along c is made of −0.0018 from spin–orbit coupling in second variation and +0.0172 from the dipolar fields between the atoms (without a sample's shape). Half the change in each element's spin–orbit energy is Mn +0.0160, Al +0.0001, F −0.0166. That splits what two elements cause together equally between them, and would add up to the first part if second order were exact.", "Orbital moments projected on orthogonalised (Löwdin) atomic orbitals are all under 0.002 μB.", "The elements' parts nearly cancel, so second variation may be far off a self-consistent result.", "The dipolar part is summed over the spin density of the run without spin–orbit coupling. It leaves out each atom's field on itself, taking an atom to be all the points that lie nearest to it. With touching spheres as the atoms, it would be −0.0070 meV per magnetic atom, in place of +0.0172.", "In its projected form, r²SCAN sees the spin density only along the direction that is being tested, so a tilt of the spins away from that direction has no exchange field.", "The finest k-mesh has 504 points, with a smearing of 0.05 eV. The directions are compared by their free energies at that smearing. The PAW data and the cutoff, of 627 eV, are the defaults of the DFT code."]}, "run_times": {"this_property": ["r²SCAN single point (14 atoms, 63 k-points, spin-polarised): 8 s on 4 vCPUs (Intel Xeon).", "NumPy and SciPy, dipolar sum over the spin density: 7 s on 4 vCPUs (Intel Xeon).", "r²SCAN single point with force-theorem magnetic anisotropy, continued from the converged state (14 atoms, 63 k-points, 504-point k-mesh for the non-self-consistent bands, spin-polarised): 2.0 min on 4 vCPUs (Intel Xeon).", "Together these used 8.9 vCPU-minutes."]}}